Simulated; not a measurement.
{"material": "amorphous Al₀.₇Ta₀.₃O₁.₃₁N₀.₃₃ on GaN", "family": "amorphous insulators on GaN and silicon carbide", "design": {"channel": "GaN", "host": "Al", "guest": "Ta", "share": 0.3, "nitrogen": 0.2}, "what": "one periodic stack of amorphous Al₀.₇Ta₀.₃O₁.₃₁N₀.₃₃ and GaN(0001), with two interfaces", "formula": "Al33Ga120Ta14H18N137O68", "method": "Quenched from the melt with the learned potential PET-MAD, and partly relaxed in r²SCAN with the channel's inner planes held. The barriers use this stack's line-up, HSE06 edges for the channel, and dielectric-dependent PBE0 edges for the vibrating glass. The channel is two mirrored halves, whose backs are capped with hydrogen and face each other across a gap.", "check_against_measurements": {"summary": "Barriers for holes were compared with 18 photoemission values from three groups, mostly of simple oxides on GaN. A change of insulator within one group's values was 0.63 eV off, against 1.03 eV for predicting no change, but among the metal oxides alone it was hardly better than predicting no change. Barriers for electrons failed the same check (1.6 eV off, no better than no change), and oxynitrides, the interface's own dipole and the other properties are unchecked.", "properties": {"barrier for holes": {"bar": "missed, with an error in a change of 0.63 eV, where 0.5 was allowed and predicting no change gives 1.03", "least_change_taken_as_resolved": "0.65 eV"}}, "failed": {"barrier for electrons": "an error in a change of 1.63 eV, against a bar of 0.50 and 1.60 for predicting no change"}}, "known_limit": "Against 12 measured cases on GaN and SiC, ten of this method's conduction edges were within about 0.8 eV, as often high as low. MgO's was about 3 eV too low, and that of an oxide of Al and Ti 1.5 eV too high. So a change in the barrier for electrons between insulators was no better than predicting none.", "caveats": ["By our own rule, a cell is partly crystallised if its cations' strongest Bragg peak is over half a perfect crystal's. Glassy ones have 0.15 to 0.4 of it, and some lie between.", "The hybrid's gaps of these glasses can miss those of real films by about 2 eV either way. Silica's is 9.9 eV against a measured 8.9 (Afanas'ev and Stesmans, 2000), and MgO's barriers on GaN are 2.3 eV for holes and 0.1 for electrons, against a measured 1.2 and 2.8 (Supardan and colleagues, 2019)."], "against_photoemission": "This very pair wasn't compared. In the check's Al₂O₃ on GaN, the insulator's conduction edge over the channel's valence edge is 0.13 eV above the median of 3 series of measurements (whose values span 0.8 eV), and the barrier for holes is within 0.1 eV of the median of 2 series of measurements (whose values span 0.8 eV). Nitrogen moves the valence edge, and this design may miss by another amount.", "quench_ps": 13.8, "partly_crystallised": false, "strongest_bragg_peak_of_the_cations": 0.225, "barriers_ev": {"electrons": 2.077, "holes": 0.196}, "r2scan_gap_at_one_k_point_ev": 1.413, "largest_force_left_ev_angstrom": 0.057, "structure_from_learned_potential": {"lattice_angstrom": [[9.567, 5.524, 0.0], [-9.567, 5.524, 0.0], [0.0, 0.0, 46.087]], "sites_fractional": [["Ga", 0.9957, 0.5059, 0.6041], ["Ga", 0.1682, 0.8404, 0.606], ["Ga", 0.9984, 0.0015, 0.6092], ["Ga", 0.1642, 0.3392, 0.6084], ["Ga", 0.3341, 0.6748, 0.6087], ["Ga", 0.3311, 0.1705, 0.6084], ["Ga", 0.4945, 0.5004, 0.6083], ["Ga", 0.6708, 0.8353, 0.6077], ["Ga", 0.5036, 0.0073, 0.6101], ["Ga", 0.6631, 0.3376, 0.6093], ["Ga", 0.8357, 0.6689, 0.6116], ["Ga", 0.8314, 0.1695, 0.6081], ["N", 0.1685, 0.6723, 0.5941], ["N", 0.3382, 0.0067, 0.5941], ["N", 0.1635, 0.1715, 0.5955], ["N", 0.3308, 0.5059, 0.5952], ["N", 0.5034, 0.8385, 0.5957], ["N", 0.4942, 0.3358, 0.5941], ["N", 0.6657, 0.6646, 0.5957], ["N", 0.835, 0.0055, 0.5946], ["N", 0.6671, 0.1719, 0.595], ["N", 0.8267, 0.5033, 0.5938], ["N", 0.9977, 0.8347, 0.5945], ["N", 0.9978, 0.3357, 0.5942], ["Ga", 0.1678, 0.6678, 0.5517], ["Ga", 0.335, 0.0016, 0.5522], ["Ga", 0.1663, 0.167, 0.5528], ["Ga", 0.3333, 0.5007, 0.5524], ["Ga", 0.5008, 0.8345, 0.5528], ["Ga", 0.4992, 0.3335, 0.5523], ["Ga", 0.6671, 0.6658, 0.553], ["Ga", 0.8341, 0.001, 0.5523], ["Ga", 0.6665, 0.1674, 0.5527], ["Ga", 0.8309, 0.5006, 0.5521], ["Ga", 0.9986, 0.8328, 0.5524], ["Ga", 0.9996, 0.3326, 0.5519], ["N", 0.0, 0.5, 0.5386], ["N", 0.1667, 0.8333, 0.5386], ["N", 0.0, 0.0, 0.5386], ["N", 0.1667, 0.3333, 0.5386], ["N", 0.3333, 0.6667, 0.5386], ["N", 0.3333, 0.1667, 0.5386], ["N", 0.5, 0.5, 0.5386], ["N", 0.6667, 0.8333, 0.5386], ["N", 0.5, 0.0, 0.5386], ["N", 0.6667, 0.3333, 0.5386], ["N", 0.8333, 0.6667, 0.5386], ["N", 0.8333, 0.1667, 0.5386], ["Ga", 0.0, 0.5, 0.4961], ["Ga", 0.1667, 0.8333, 0.4961], ["Ga", 0.0, 0.0, 0.4961], ["Ga", 0.1667, 0.3333, 0.4961], ["Ga", 0.3333, 0.6667, 0.4961], ["Ga", 0.3333, 0.1667, 0.4961], ["Ga", 0.5, 0.5, 0.4961], ["Ga", 0.6667, 0.8333, 0.4961], ["Ga", 0.5, 0.0, 0.4961], ["Ga", 0.6667, 0.3333, 0.4961], ["Ga", 0.8333, 0.6667, 0.4961], ["Ga", 0.8333, 0.1667, 0.4961], ["N", 0.1667, 0.6667, 0.4822], ["N", 0.3333, 1.0, 0.4822], ["N", 0.1667, 0.1667, 0.4822], ["N", 0.3333, 0.5, 0.4822], ["N", 0.5, 0.8333, 0.4822], ["N", 0.5, 0.3333, 0.4822], ["N", 0.6667, 0.6667, 0.4822], ["N", 0.8333, 1.0, 0.4822], ["N", 0.6667, 0.1667, 0.4822], ["N", 0.8333, 0.5, 0.4822], ["N", 0.0, 0.8333, 0.4822], ["N", 1.0, 0.3333, 0.4822], ["Ga", 0.1667, 0.6667, 0.4397], ["Ga", 0.3333, 1.0, 0.4397], ["Ga", 0.1667, 0.1667, 0.4397], ["Ga", 0.3333, 0.5, 0.4397], ["Ga", 0.5, 0.8333, 0.4397], ["Ga", 0.5, 0.3333, 0.4397], ["Ga", 0.6667, 0.6667, 0.4397], ["Ga", 0.8333, 1.0, 0.4397], ["Ga", 0.6667, 0.1667, 0.4397], ["Ga", 0.8333, 0.5, 0.4397], ["Ga", 0.0, 0.8333, 0.4397], ["Ga", 1.0, 0.3333, 0.4397], ["N", 0.0, 0.5, 0.4258], ["N", 0.1667, 0.8333, 0.4258], ["N", 0.0, 0.0, 0.4258], ["N", 0.1667, 0.3333, 0.4258], ["N", 0.3333, 0.6667, 0.4258], ["N", 0.3333, 0.1667, 0.4258], ["N", 0.5, 0.5, 0.4258], ["N", 0.6667, 0.8333, 0.4258], ["N", 0.5, 0.0, 0.4258], ["N", 0.6667, 0.3333, 0.4258], ["N", 0.8333, 0.6667, 0.4258], ["N", 0.8333, 0.1667, 0.4258], ["Ga", 0.0, 0.5, 0.3834], ["Ga", 0.1667, 0.8333, 0.3834], ["Ga", 0.0, 0.0, 0.3834], ["Ga", 0.1667, 0.3333, 0.3834], ["Ga", 0.3333, 0.6667, 0.3834], ["Ga", 0.3333, 0.1667, 0.3834], ["Ga", 0.5, 0.5, 0.3834], ["Ga", 0.6667, 0.8333, 0.3834], ["Ga", 0.5, 0.0, 0.3834], ["Ga", 0.6667, 0.3333, 0.3834], ["Ga", 0.8333, 0.6667, 0.3834], ["Ga", 0.8333, 0.1667, 0.3834], ["N", 0.1667, 0.6667, 0.3695], ["N", 0.3333, 1.0, 0.3695], ["N", 0.1667, 0.1667, 0.3695], ["N", 0.3333, 0.5, 0.3695], ["N", 0.5, 0.8333, 0.3695], ["N", 0.5, 0.3333, 0.3695], ["N", 0.6667, 0.6667, 0.3695], ["N", 0.8333, 1.0, 0.3695], ["N", 0.6667, 0.1667, 0.3695], ["N", 0.8333, 0.5, 0.3695], ["N", 0.0, 0.8333, 0.3695], ["N", 1.0, 0.3333, 0.3695], ["H", 0.3333, 1.0, 0.3474], ["H", 0.1667, 0.1667, 0.3474], ["H", 0.3333, 0.5, 0.3474], ["H", 0.5, 0.8333, 0.3474], ["H", 0.6667, 0.6667, 0.3474], ["H", 0.6667, 0.1667, 0.3474], ["H", 0.8333, 0.5, 0.3474], ["H", 0.0, 0.8333, 0.3474], ["H", 1.0, 0.3333, 0.3474], ["Ga", 0.0017, 0.4913, 0.0011], ["Ga", 0.167, 0.8333, 0.0012], ["Ga", 0.0067, 0.0082, 0.003], ["Ga", 0.1742, 0.3341, 0.0015], ["Ga", 0.3306, 0.6672, 0.9997], ["Ga", 0.3365, 0.1677, 0.998], ["Ga", 0.5006, 0.5059, 0.0036], ["Ga", 0.6733, 0.8377, 0.9972], ["Ga", 0.501, 0.0076, 0.999], ["Ga", 0.6729, 0.3473, 0.9974], ["Ga", 0.839, 0.6744, 0.0026], ["Ga", 0.8302, 0.165, 0.9995], ["N", 0.1644, 0.664, 0.0144], ["N", 0.3342, 0.0015, 0.0133], ["N", 0.1754, 0.1698, 0.0151], ["N", 0.3339, 0.5045, 0.0154], ["N", 0.5021, 0.8372, 0.0112], ["N", 0.5015, 0.3355, 0.0127], ["N", 0.6693, 0.6724, 0.0152], ["N", 0.8352, 0.003, 0.0145], ["N", 0.6673, 0.1758, 0.0128], ["N", 0.8407, 0.5051, 0.0138], ["N", 0.005, 0.8392, 0.0151], ["N", 0.002, 0.3266, 0.014], ["Ga", 0.1665, 0.666, 0.0565], ["Ga", 0.3338, 0.0006, 0.0561], ["Ga", 0.1686, 0.1673, 0.057], ["Ga", 0.3331, 0.5008, 0.0572], ["Ga", 0.5008, 0.8339, 0.0551], ["Ga", 0.5002, 0.3326, 0.0558], ["Ga", 0.6672, 0.6685, 0.057], ["Ga", 0.8328, 0.0001, 0.0564], ["Ga", 0.6668, 0.1683, 0.0556], ["Ga", 0.8339, 0.5, 0.0564], ["Ga", 0.0009, 0.834, 0.0572], ["Ga", 1.0, 0.3318, 0.0565], ["N", 0.0, 0.5, 0.0702], ["N", 0.1667, 0.8333, 0.0702], ["N", 0.0, 0.0, 0.0702], ["N", 0.1667, 0.3333, 0.0702], ["N", 0.3333, 0.6667, 0.0702], ["N", 0.3333, 0.1667, 0.0702], ["N", 0.5, 0.5, 0.0702], ["N", 0.6667, 0.8333, 0.0702], ["N", 0.5, 0.0, 0.0702], ["N", 0.6667, 0.3333, 0.0702], ["N", 0.8333, 0.6667, 0.0702], ["N", 0.8333, 0.1667, 0.0702], ["Ga", 0.0, 0.5, 0.1127], ["Ga", 0.1667, 0.8333, 0.1127], ["Ga", 0.0, 0.0, 0.1127], ["Ga", 0.1667, 0.3333, 0.1127], ["Ga", 0.3333, 0.6667, 0.1127], ["Ga", 0.3333, 0.1667, 0.1127], ["Ga", 0.5, 0.5, 0.1127], ["Ga", 0.6667, 0.8333, 0.1127], ["Ga", 0.5, 0.0, 0.1127], ["Ga", 0.6667, 0.3333, 0.1127], ["Ga", 0.8333, 0.6667, 0.1127], ["Ga", 0.8333, 0.1667, 0.1127], ["N", 0.1667, 0.6667, 0.1266], ["N", 0.3333, 1.0, 0.1266], ["N", 0.1667, 0.1667, 0.1266], ["N", 0.3333, 0.5, 0.1266], ["N", 0.5, 0.8333, 0.1266], ["N", 0.5, 0.3333, 0.1266], ["N", 0.6667, 0.6667, 0.1266], ["N", 0.8333, 1.0, 0.1266], ["N", 0.6667, 0.1667, 0.1266], ["N", 0.8333, 0.5, 0.1266], ["N", 0.0, 0.8333, 0.1266], ["N", 1.0, 0.3333, 0.1266], ["Ga", 0.1667, 0.6667, 0.1691], ["Ga", 0.3333, 1.0, 0.1691], ["Ga", 0.1667, 0.1667, 0.1691], ["Ga", 0.3333, 0.5, 0.1691], ["Ga", 0.5, 0.8333, 0.1691], ["Ga", 0.5, 0.3333, 0.1691], ["Ga", 0.6667, 0.6667, 0.1691], ["Ga", 0.8333, 1.0, 0.1691], ["Ga", 0.6667, 0.1667, 0.1691], ["Ga", 0.8333, 0.5, 0.1691], ["Ga", 0.0, 0.8333, 0.1691], ["Ga", 1.0, 0.3333, 0.1691], ["N", 0.0, 0.5, 0.1829], ["N", 0.1667, 0.8333, 0.1829], ["N", 0.0, 0.0, 0.1829], ["N", 0.1667, 0.3333, 0.1829], ["N", 0.3333, 0.6667, 0.1829], ["N", 0.3333, 0.1667, 0.1829], ["N", 0.5, 0.5, 0.1829], ["N", 0.6667, 0.8333, 0.1829], ["N", 0.5, 0.0, 0.1829], ["N", 0.6667, 0.3333, 0.1829], ["N", 0.8333, 0.6667, 0.1829], ["N", 0.8333, 0.1667, 0.1829], ["Ga", 0.0, 0.5, 0.2254], ["Ga", 0.1667, 0.8333, 0.2254], ["Ga", 0.0, 0.0, 0.2254], ["Ga", 0.1667, 0.3333, 0.2254], ["Ga", 0.3333, 0.6667, 0.2254], ["Ga", 0.3333, 0.1667, 0.2254], ["Ga", 0.5, 0.5, 0.2254], ["Ga", 0.6667, 0.8333, 0.2254], ["Ga", 0.5, 0.0, 0.2254], ["Ga", 0.6667, 0.3333, 0.2254], ["Ga", 0.8333, 0.6667, 0.2254], ["Ga", 0.8333, 0.1667, 0.2254], ["N", 0.1667, 0.6667, 0.2393], ["N", 0.3333, 1.0, 0.2393], ["N", 0.1667, 0.1667, 0.2393], ["N", 0.3333, 0.5, 0.2393], ["N", 0.5, 0.8333, 0.2393], ["N", 0.5, 0.3333, 0.2393], ["N", 0.6667, 0.6667, 0.2393], ["N", 0.8333, 1.0, 0.2393], ["N", 0.6667, 0.1667, 0.2393], ["N", 0.8333, 0.5, 0.2393], ["N", 0.0, 0.8333, 0.2393], ["N", 1.0, 0.3333, 0.2393], ["H", 0.3333, 1.0, 0.2614], ["H", 0.1667, 0.1667, 0.2614], ["H", 0.3333, 0.5, 0.2614], ["H", 0.5, 0.8333, 0.2614], ["H", 0.6667, 0.6667, 0.2614], ["H", 0.6667, 0.1667, 0.2614], ["H", 0.8333, 0.5, 0.2614], ["H", 0.0, 0.8333, 0.2614], ["H", 1.0, 0.3333, 0.2614], ["N", 0.5125, 0.0071, 0.6521], ["O", 0.5238, 0.4911, 0.8606], ["Ta", 0.6821, 0.2136, 0.885], ["Al", 0.9458, 0.5777, 0.6738], ["O", 0.9603, 0.0653, 0.8688], ["O", 0.3373, 0.6831, 0.6506], ["O", 0.2942, 0.5164, 0.8273], ["O", 0.93, 0.6448, 0.8172], ["Al", 0.6968, 0.573, 0.8744], ["O", 0.6844, 0.1993, 0.6989], ["O", 0.5096, 0.0352, 0.958], ["O", 0.6969, 0.9517, 0.692], ["Al", 0.0898, 0.2013, 0.8902], ["O", 0.8212, 0.711, 0.9638], ["Ta", 0.0262, 0.8911, 0.7385], ["O", 0.1825, 0.9661, 0.7961], ["O", 0.8702, 0.4107, 0.7521], ["O", 0.2843, 0.616, 0.9609], ["Ta", 0.6417, 0.8297, 0.7248], ["O", 0.7361, 0.9494, 0.8208], ["O", 0.6958, 0.6964, 0.7975], ["O", 0.3958, 0.6811, 0.8703], ["O", 0.4843, 0.3263, 0.6958], ["O", 0.1811, 0.423, 0.7681], ["O", 0.8242, 0.2666, 0.8471], ["Al", 0.9853, 0.3488, 0.7711], ["N", 0.9726, 0.4265, 0.6951], ["Al", 0.8764, 0.8774, 0.9473], ["O", 0.192, 0.3361, 0.8674], ["O", 0.2251, 0.927, 0.7425], ["O", 0.9183, 0.1905, 0.7925], ["Al", 0.3426, 0.503, 0.9481], ["O", 0.2059, 0.6854, 0.9068], ["N", 0.7172, 0.8828, 0.9568], ["N", 0.0126, 0.0255, 0.7614], ["O", 0.3132, 0.1565, 0.6485], ["O", 0.8416, 0.1872, 0.6497], ["O", 0.9707, 0.9118, 0.8212], ["Al", 0.3334, 0.0229, 0.7754], ["Al", 0.3729, 0.8084, 0.8942], ["N", 0.8528, 0.6714, 0.6539], ["Al", 0.6855, 0.0841, 0.6733], ["N", 0.1019, 0.5734, 0.8524], ["O", 0.196, 0.8676, 0.6456], ["Al", 0.338, 0.0063, 0.867], ["O", 0.5085, 0.1512, 0.8537], ["Ta", 0.834, 0.8196, 0.6736], ["N", 0.6479, 0.6562, 0.6933], ["Al", 0.7833, 0.8193, 0.8243], ["O", 0.4643, 0.7555, 0.8035], ["Al", 0.1366, 0.5683, 0.7073], ["Ta", 0.3637, 0.4948, 0.8715], ["O", 0.9731, 0.4917, 0.6432], ["Al", 0.6658, 0.5692, 0.9492], ["O", 0.435, 0.4623, 0.7897], ["Al", 0.5314, 0.3764, 0.7851], ["O", 0.1496, 0.9165, 0.8572], ["O", 0.934, 0.8682, 0.9131], ["Ta", 0.746, 0.6205, 0.729], ["Al", 0.17, 0.9977, 0.6658], ["O", 0.4577, 0.4959, 0.6499], ["O", 0.8521, 0.3441, 0.9096], ["Al", 0.9859, 0.3543, 0.6607], ["O", 0.2705, 0.5175, 0.7022], ["Al", 0.0866, 0.8243, 0.8204], ["Ta", 0.6338, 0.9774, 0.9368], ["Al", 0.8776, 0.0785, 0.7605], ["O", 0.2134, 0.6455, 0.7412], ["Al", 0.7604, 0.4368, 0.9218], ["O", 0.3635, 0.866, 0.8569], ["O", 0.1793, 0.2212, 0.8106], ["Al", 0.9304, 0.2953, 0.9372], ["Al", 0.3181, 0.5198, 0.6649], ["O", 0.4823, 0.8177, 0.9222], ["Al", 0.0873, 0.056, 0.7986], ["O", 0.0114, 0.9839, 0.6489], ["O", 0.3276, 0.02, 0.6878], ["N", 0.5839, 0.2543, 0.9129], ["O", 0.1581, 0.8029, 0.9618], ["O", 0.7833, 0.4718, 0.8691], ["Al", 0.574, 0.932, 0.7893], ["N", 0.8007, 0.7525, 0.8607], ["O", 0.045, 0.9165, 0.6958], ["Ta", 0.9715, 0.9055, 0.8743], ["O", 0.6373, 0.099, 0.8065], ["O", 0.5083, 0.545, 0.9634], ["Al", 0.2573, 0.3886, 0.8004], ["O", 0.9543, 0.4447, 0.7997], ["O", 0.6931, 0.4268, 0.9602], ["N", 0.6638, 0.482, 0.7583], ["O", 0.2033, 0.7598, 0.8093], ["O", 0.6835, 0.5499, 0.9127], ["O", 0.4117, 0.8415, 0.7078], ["Ta", 0.2873, 0.6899, 0.8335], ["Al", 0.1718, 0.1656, 0.9428], ["Ta", 0.9217, 0.4806, 0.8407], ["O", 0.0116, 0.4526, 0.9603], ["O", 0.7877, 0.5202, 0.7], ["N", 0.9266, 0.6952, 0.7529], ["O", 0.4252, 0.9285, 0.7692], ["Al", 0.8347, 0.3055, 0.7194], ["O", 0.0264, 0.0237, 0.9627], ["Al", 0.4668, 0.1856, 0.6709], ["O", 0.1559, 0.3809, 0.649], ["Ta", 0.1078, 0.6422, 0.9403], ["Ta", 0.8388, 0.5271, 0.7801], ["N", 0.4957, 0.6581, 0.7461], ["Ta", 0.342, 0.8624, 0.6715], ["Al", 0.3077, 0.5482, 0.7418], ["O", 0.0389, 0.2399, 0.9231], ["O", 0.3245, 0.1476, 0.9569], ["O", 0.7282, 0.8414, 0.6453], ["N", 0.6188, 0.3394, 0.6482], ["Al", 0.5304, 0.6516, 0.7862], ["O", 0.1848, 0.1295, 0.9061], ["O", 0.3655, 0.4896, 0.9117], ["Al", 0.4333, 0.1119, 0.9325], ["N", 0.4454, 0.1929, 0.7886], ["O", 0.3626, 0.9819, 0.9041], ["O", 0.934, 0.5928, 0.9267], ["Al", 0.5659, 0.2031, 0.8166], ["O", 0.2306, 0.3314, 0.963], ["Ta", 0.6063, 0.4746, 0.6734], ["Al", 0.7998, 0.1291, 0.8221], ["N", 0.6908, 0.0605, 0.8993], ["O", 0.9206, 0.2267, 0.7387], ["N", 0.6905, 0.9475, 0.7578], ["O", 0.685, 0.3931, 0.8091], ["N", 0.8258, 0.8337, 0.7231], ["O", 0.1296, 0.699, 0.6872], ["Al", 0.3171, 0.8306, 0.7402], ["O", 0.8027, 0.1687, 0.9598]]}, "structure_after_r2scan": {"lattice_angstrom": [[9.567, 5.524, 0.0], [-9.567, 5.524, 0.0], [0.0, 0.0, 46.087]], "sites_fractional": [["Ga", 0.9944, 0.5014, 0.6046], ["Ga", 0.1666, 0.8365, 0.606], ["Ga", 0.9973, 0.9981, 0.6095], ["Ga", 0.1631, 0.3355, 0.6084], ["Ga", 0.3333, 0.6711, 0.6088], ["Ga", 0.3298, 0.1665, 0.6084], ["Ga", 0.4936, 0.4967, 0.6088], ["Ga", 0.6703, 0.831, 0.6081], ["Ga", 0.5021, 0.004, 0.611], ["Ga", 0.6625, 0.3342, 0.6093], ["Ga", 0.8356, 0.6656, 0.6119], ["Ga", 0.8294, 0.1647, 0.6084], ["N", 0.1672, 0.6683, 0.5943], ["N", 0.337, 0.0028, 0.5942], ["N", 0.1627, 0.1685, 0.5955], ["N", 0.3303, 0.5028, 0.5953], ["N", 0.5028, 0.8356, 0.5962], ["N", 0.4931, 0.3329, 0.5942], ["N", 0.6649, 0.6607, 0.5958], ["N", 0.8337, 0.0016, 0.5947], ["N", 0.6657, 0.1677, 0.5951], ["N", 0.8268, 0.5005, 0.5938], ["N", 0.9971, 0.8321, 0.5945], ["N", 0.9963, 0.3315, 0.5943], ["Ga", 0.1675, 0.6673, 0.5519], ["Ga", 0.3351, 0.0012, 0.5524], ["Ga", 0.1661, 0.1667, 0.5529], ["Ga", 0.3333, 0.5004, 0.5526], ["Ga", 0.5008, 0.8345, 0.5531], ["Ga", 0.4991, 0.3333, 0.5524], ["Ga", 0.6671, 0.6652, 0.5532], ["Ga", 0.834, 0.0006, 0.5525], ["Ga", 0.6662, 0.1668, 0.5529], ["Ga", 0.831, 0.5005, 0.5522], ["Ga", 0.9985, 0.8325, 0.5525], ["Ga", 0.9993, 0.3321, 0.5521], ["N", 0.0, 0.5, 0.5386], ["N", 0.1667, 0.8333, 0.5386], ["N", 0.0, 0.0, 0.5386], ["N", 0.1667, 0.3333, 0.5386], ["N", 0.3333, 0.6667, 0.5386], ["N", 0.3333, 0.1667, 0.5386], ["N", 0.5, 0.5, 0.5386], ["N", 0.6667, 0.8333, 0.5386], ["N", 0.5, 0.0, 0.5386], ["N", 0.6667, 0.3333, 0.5386], ["N", 0.8333, 0.6667, 0.5386], ["N", 0.8333, 0.1667, 0.5386], ["Ga", 0.0, 0.5, 0.4961], ["Ga", 0.1667, 0.8333, 0.4961], ["Ga", 0.0, 0.0, 0.4961], ["Ga", 0.1667, 0.3333, 0.4961], ["Ga", 0.3333, 0.6667, 0.4961], ["Ga", 0.3333, 0.1667, 0.4961], ["Ga", 0.5, 0.5, 0.4961], ["Ga", 0.6667, 0.8333, 0.4961], ["Ga", 0.5, 0.0, 0.4961], ["Ga", 0.6667, 0.3333, 0.4961], ["Ga", 0.8333, 0.6667, 0.4961], ["Ga", 0.8333, 0.1667, 0.4961], ["N", 0.1667, 0.6667, 0.4822], ["N", 0.3333, 1.0, 0.4822], ["N", 0.1667, 0.1667, 0.4822], ["N", 0.3333, 0.5, 0.4822], ["N", 0.5, 0.8333, 0.4822], ["N", 0.5, 0.3333, 0.4822], ["N", 0.6667, 0.6667, 0.4822], ["N", 0.8333, 1.0, 0.4822], ["N", 0.6667, 0.1667, 0.4822], ["N", 0.8333, 0.5, 0.4822], ["N", 0.0, 0.8333, 0.4822], ["N", 1.0, 0.3333, 0.4822], ["Ga", 0.1667, 0.6667, 0.4397], ["Ga", 0.3333, 1.0, 0.4397], ["Ga", 0.1667, 0.1667, 0.4397], ["Ga", 0.3333, 0.5, 0.4397], ["Ga", 0.5, 0.8333, 0.4397], ["Ga", 0.5, 0.3333, 0.4397], ["Ga", 0.6667, 0.6667, 0.4397], ["Ga", 0.8333, 1.0, 0.4397], ["Ga", 0.6667, 0.1667, 0.4397], ["Ga", 0.8333, 0.5, 0.4397], ["Ga", 0.0, 0.8333, 0.4397], ["Ga", 1.0, 0.3333, 0.4397], ["N", 0.0, 0.5, 0.4258], ["N", 0.1667, 0.8333, 0.4258], ["N", 0.0, 0.0, 0.4258], ["N", 0.1667, 0.3333, 0.4258], ["N", 0.3333, 0.6667, 0.4258], ["N", 0.3333, 0.1667, 0.4258], ["N", 0.5, 0.5, 0.4258], ["N", 0.6667, 0.8333, 0.4258], ["N", 0.5, 0.0, 0.4258], ["N", 0.6667, 0.3333, 0.4258], ["N", 0.8333, 0.6667, 0.4258], ["N", 0.8333, 0.1667, 0.4258], ["Ga", 0.0, 0.5, 0.3834], ["Ga", 0.1667, 0.8333, 0.3834], ["Ga", 0.0, 0.0, 0.3834], ["Ga", 0.1667, 0.3333, 0.3834], ["Ga", 0.3333, 0.6667, 0.3834], ["Ga", 0.3333, 0.1667, 0.3834], ["Ga", 0.5, 0.5, 0.3834], ["Ga", 0.6667, 0.8333, 0.3834], ["Ga", 0.5, 0.0, 0.3834], ["Ga", 0.6667, 0.3333, 0.3834], ["Ga", 0.8333, 0.6667, 0.3834], ["Ga", 0.8333, 0.1667, 0.3834], ["N", 0.1667, 0.6667, 0.3695], ["N", 0.3333, 1.0, 0.3695], ["N", 0.1667, 0.1667, 0.3695], ["N", 0.3333, 0.5, 0.3695], ["N", 0.5, 0.8333, 0.3695], ["N", 0.5, 0.3333, 0.3695], ["N", 0.6667, 0.6667, 0.3695], ["N", 0.8333, 1.0, 0.3695], ["N", 0.6667, 0.1667, 0.3695], ["N", 0.8333, 0.5, 0.3695], ["N", 0.0, 0.8333, 0.3695], ["N", 1.0, 0.3333, 0.3695], ["H", 0.3333, 1.0, 0.3474], ["H", 0.1667, 0.1667, 0.3474], ["H", 0.3333, 0.5, 0.3474], ["H", 0.5, 0.8333, 0.3474], ["H", 0.6667, 0.6667, 0.3474], ["H", 0.6667, 0.1667, 0.3474], ["H", 0.8333, 0.5, 0.3474], ["H", 0.0, 0.8333, 0.3474], ["H", 1.0, 0.3333, 0.3474], ["Ga", 0.0015, 0.488, 0.0007], ["Ga", 0.1656, 0.8294, 0.0008], ["Ga", 0.0059, 0.0049, 0.0027], ["Ga", 0.1738, 0.3312, 0.0014], ["Ga", 0.33, 0.6636, 0.9996], ["Ga", 0.336, 0.1647, 0.9979], ["Ga", 0.5009, 0.5032, 0.0034], ["Ga", 0.6735, 0.8348, 0.9968], ["Ga", 0.4999, 0.0039, 0.999], ["Ga", 0.6721, 0.343, 0.9974], ["Ga", 0.8384, 0.671, 0.0024], ["Ga", 0.8292, 0.1617, 0.9994], ["N", 0.1641, 0.6607, 0.0144], ["N", 0.333, 0.998, 0.0133], ["N", 0.1747, 0.1668, 0.015], ["N", 0.3341, 0.5014, 0.0155], ["N", 0.502, 0.8344, 0.0112], ["N", 0.5013, 0.3328, 0.0128], ["N", 0.6694, 0.6699, 0.0152], ["N", 0.835, 0.0004, 0.0144], ["N", 0.6665, 0.1725, 0.0129], ["N", 0.8406, 0.5021, 0.0136], ["N", 0.0042, 0.8362, 0.015], ["N", 0.0015, 0.3238, 0.014], ["Ga", 0.1663, 0.6657, 0.0564], ["Ga", 0.3335, 0.0002, 0.0559], ["Ga", 0.1684, 0.1669, 0.0568], ["Ga", 0.3331, 0.5005, 0.0571], ["Ga", 0.5008, 0.8335, 0.055], ["Ga", 0.5, 0.3322, 0.0557], ["Ga", 0.6671, 0.6684, 0.0568], ["Ga", 0.8328, 0.9999, 0.0562], ["Ga", 0.6666, 0.168, 0.0556], ["Ga", 0.8341, 0.4998, 0.0562], ["Ga", 0.0008, 0.8337, 0.0569], ["Ga", 0.9999, 0.3314, 0.0564], ["N", 0.0, 0.5, 0.0702], ["N", 0.1667, 0.8333, 0.0702], ["N", 0.0, 0.0, 0.0702], ["N", 0.1667, 0.3333, 0.0702], ["N", 0.3333, 0.6667, 0.0702], ["N", 0.3333, 0.1667, 0.0702], ["N", 0.5, 0.5, 0.0702], ["N", 0.6667, 0.8333, 0.0702], ["N", 0.5, 0.0, 0.0702], ["N", 0.6667, 0.3333, 0.0702], ["N", 0.8333, 0.6667, 0.0702], ["N", 0.8333, 0.1667, 0.0702], ["Ga", 0.0, 0.5, 0.1127], ["Ga", 0.1667, 0.8333, 0.1127], ["Ga", 0.0, 0.0, 0.1127], ["Ga", 0.1667, 0.3333, 0.1127], ["Ga", 0.3333, 0.6667, 0.1127], ["Ga", 0.3333, 0.1667, 0.1127], ["Ga", 0.5, 0.5, 0.1127], ["Ga", 0.6667, 0.8333, 0.1127], ["Ga", 0.5, 0.0, 0.1127], ["Ga", 0.6667, 0.3333, 0.1127], ["Ga", 0.8333, 0.6667, 0.1127], ["Ga", 0.8333, 0.1667, 0.1127], ["N", 0.1667, 0.6667, 0.1266], ["N", 0.3333, 1.0, 0.1266], ["N", 0.1667, 0.1667, 0.1266], ["N", 0.3333, 0.5, 0.1266], ["N", 0.5, 0.8333, 0.1266], ["N", 0.5, 0.3333, 0.1266], ["N", 0.6667, 0.6667, 0.1266], ["N", 0.8333, 1.0, 0.1266], ["N", 0.6667, 0.1667, 0.1266], ["N", 0.8333, 0.5, 0.1266], ["N", 0.0, 0.8333, 0.1266], ["N", 1.0, 0.3333, 0.1266], ["Ga", 0.1667, 0.6667, 0.1691], ["Ga", 0.3333, 1.0, 0.1691], ["Ga", 0.1667, 0.1667, 0.1691], ["Ga", 0.3333, 0.5, 0.1691], ["Ga", 0.5, 0.8333, 0.1691], ["Ga", 0.5, 0.3333, 0.1691], ["Ga", 0.6667, 0.6667, 0.1691], ["Ga", 0.8333, 1.0, 0.1691], ["Ga", 0.6667, 0.1667, 0.1691], ["Ga", 0.8333, 0.5, 0.1691], ["Ga", 0.0, 0.8333, 0.1691], ["Ga", 1.0, 0.3333, 0.1691], ["N", 0.0, 0.5, 0.1829], ["N", 0.1667, 0.8333, 0.1829], ["N", 0.0, 0.0, 0.1829], ["N", 0.1667, 0.3333, 0.1829], ["N", 0.3333, 0.6667, 0.1829], ["N", 0.3333, 0.1667, 0.1829], ["N", 0.5, 0.5, 0.1829], ["N", 0.6667, 0.8333, 0.1829], ["N", 0.5, 0.0, 0.1829], ["N", 0.6667, 0.3333, 0.1829], ["N", 0.8333, 0.6667, 0.1829], ["N", 0.8333, 0.1667, 0.1829], ["Ga", 0.0, 0.5, 0.2254], ["Ga", 0.1667, 0.8333, 0.2254], ["Ga", 0.0, 0.0, 0.2254], ["Ga", 0.1667, 0.3333, 0.2254], ["Ga", 0.3333, 0.6667, 0.2254], ["Ga", 0.3333, 0.1667, 0.2254], ["Ga", 0.5, 0.5, 0.2254], ["Ga", 0.6667, 0.8333, 0.2254], ["Ga", 0.5, 0.0, 0.2254], ["Ga", 0.6667, 0.3333, 0.2254], ["Ga", 0.8333, 0.6667, 0.2254], ["Ga", 0.8333, 0.1667, 0.2254], ["N", 0.1667, 0.6667, 0.2393], ["N", 0.3333, 1.0, 0.2393], ["N", 0.1667, 0.1667, 0.2393], ["N", 0.3333, 0.5, 0.2393], ["N", 0.5, 0.8333, 0.2393], ["N", 0.5, 0.3333, 0.2393], ["N", 0.6667, 0.6667, 0.2393], ["N", 0.8333, 1.0, 0.2393], ["N", 0.6667, 0.1667, 0.2393], ["N", 0.8333, 0.5, 0.2393], ["N", 0.0, 0.8333, 0.2393], ["N", 1.0, 0.3333, 0.2393], ["H", 0.3333, 1.0, 0.2614], ["H", 0.1667, 0.1667, 0.2614], ["H", 0.3333, 0.5, 0.2614], ["H", 0.5, 0.8333, 0.2614], ["H", 0.6667, 0.6667, 0.2614], ["H", 0.6667, 0.1667, 0.2614], ["H", 0.8333, 0.5, 0.2614], ["H", 0.0, 0.8333, 0.2614], ["H", 1.0, 0.3333, 0.2614], ["N", 0.507, 0.0076, 0.6533], ["O", 0.5167, 0.4721, 0.8609], ["Ta", 0.677, 0.1964, 0.8848], ["Al", 0.9385, 0.5637, 0.6739], ["O", 0.9586, 0.0492, 0.8695], ["O", 0.3356, 0.6765, 0.6507], ["O", 0.2925, 0.5027, 0.8277], ["O", 0.9291, 0.6314, 0.8174], ["Al", 0.6905, 0.5573, 0.8742], ["O", 0.6862, 0.1854, 0.7005], ["O", 0.5044, 0.0241, 0.9582], ["O", 0.687, 0.9346, 0.6925], ["Al", 0.0874, 0.1859, 0.8905], ["O", 0.819, 0.7019, 0.9636], ["Ta", 0.0215, 0.8804, 0.7387], ["O", 0.1841, 0.9555, 0.7976], ["O", 0.8704, 0.3986, 0.7527], ["O", 0.2817, 0.6075, 0.9613], ["Ta", 0.6396, 0.8178, 0.7264], ["O", 0.735, 0.9372, 0.8218], ["O", 0.6913, 0.6834, 0.7985], ["O", 0.3916, 0.6662, 0.8711], ["O", 0.4762, 0.3028, 0.6954], ["O", 0.1794, 0.4109, 0.7688], ["O", 0.823, 0.2524, 0.8478], ["Al", 0.9838, 0.3369, 0.7717], ["N", 0.9714, 0.4152, 0.6953], ["Al", 0.8767, 0.8685, 0.9468], ["O", 0.1822, 0.3242, 0.8682], ["O", 0.2204, 0.9137, 0.7434], ["O", 0.9142, 0.1786, 0.793], ["Al", 0.3425, 0.4968, 0.9479], ["O", 0.203, 0.6739, 0.9069], ["N", 0.7181, 0.8763, 0.9564], ["N", 0.0111, 0.0126, 0.7626], ["O", 0.3095, 0.1433, 0.6481], ["O", 0.8366, 0.1756, 0.6501], ["O", 0.9684, 0.8968, 0.822], ["Al", 0.3311, 0.0118, 0.7756], ["Al", 0.3709, 0.7948, 0.8945], ["N", 0.8536, 0.6637, 0.654], ["Al", 0.6811, 0.0713, 0.6742], ["N", 0.1003, 0.5605, 0.8529], ["O", 0.1882, 0.8556, 0.6456], ["Al", 0.3352, 0.992, 0.8673], ["O", 0.5037, 0.1367, 0.8537], ["Ta", 0.828, 0.8067, 0.6741], ["N", 0.6499, 0.6413, 0.6936], ["Al", 0.7802, 0.8066, 0.8248], ["O", 0.4628, 0.7436, 0.8043], ["Al", 0.1337, 0.557, 0.7073], ["Ta", 0.3576, 0.479, 0.8715], ["O", 0.9664, 0.4789, 0.6434], ["Al", 0.6645, 0.5586, 0.9489], ["O", 0.4327, 0.4496, 0.7895], ["Al", 0.531, 0.3651, 0.7848], ["O", 0.1471, 0.8999, 0.8578], ["O", 0.9365, 0.8551, 0.9132], ["Ta", 0.7494, 0.6063, 0.7289], ["Al", 0.1631, 0.9874, 0.6656], ["O", 0.4549, 0.4868, 0.6504], ["O", 0.8492, 0.3294, 0.9094], ["Al", 0.9818, 0.3428, 0.6609], ["O", 0.2695, 0.5085, 0.7023], ["Al", 0.0858, 0.8102, 0.8207], ["Ta", 0.6291, 0.9666, 0.9367], ["Al", 0.8774, 0.0674, 0.7612], ["O", 0.2065, 0.631, 0.7416], ["Al", 0.7571, 0.4234, 0.9208], ["O", 0.3614, 0.8521, 0.8574], ["O", 0.1758, 0.2081, 0.8116], ["Al", 0.9285, 0.2836, 0.937], ["Al", 0.3159, 0.5116, 0.665], ["O", 0.478, 0.8045, 0.9233], ["Al", 0.0864, 0.0424, 0.7997], ["O", 0.0093, 0.9788, 0.6488], ["O", 0.3173, 0.0055, 0.6881], ["N", 0.5832, 0.2411, 0.9129], ["O", 0.1505, 0.7909, 0.9619], ["O", 0.7791, 0.4582, 0.8695], ["Al", 0.5699, 0.9193, 0.7898], ["N", 0.7941, 0.7377, 0.8612], ["O", 0.0392, 0.9063, 0.6958], ["Ta", 0.9678, 0.888, 0.8741], ["O", 0.6331, 0.085, 0.8074], ["O", 0.5083, 0.5385, 0.9633], ["Al", 0.2559, 0.3748, 0.8007], ["O", 0.9537, 0.433, 0.8006], ["O", 0.691, 0.4164, 0.96], ["N", 0.6637, 0.4715, 0.7581], ["O", 0.2022, 0.7463, 0.8096], ["O", 0.6793, 0.5364, 0.9125], ["O", 0.4002, 0.8285, 0.7083], ["Ta", 0.2862, 0.6769, 0.8337], ["Al", 0.1706, 0.1601, 0.9428], ["Ta", 0.9199, 0.4663, 0.8415], ["O", 0.0091, 0.4423, 0.9601], ["O", 0.784, 0.5014, 0.6995], ["N", 0.9256, 0.6825, 0.7534], ["O", 0.4217, 0.9155, 0.7697], ["Al", 0.8367, 0.2934, 0.72], ["O", 0.0265, 0.0152, 0.9626], ["Al", 0.4625, 0.1645, 0.6693], ["O", 0.1535, 0.3743, 0.6489], ["Ta", 0.1035, 0.6316, 0.94], ["Ta", 0.8392, 0.5141, 0.781], ["N", 0.4895, 0.651, 0.747], ["Ta", 0.3308, 0.8495, 0.6724], ["Al", 0.3032, 0.5362, 0.7422], ["O", 0.0352, 0.2224, 0.9239], ["O", 0.3245, 0.1417, 0.9571], ["O", 0.7241, 0.8315, 0.6456], ["N", 0.6148, 0.3277, 0.648], ["Al", 0.5273, 0.6391, 0.7866], ["O", 0.1911, 0.125, 0.9065], ["O", 0.3617, 0.4776, 0.9118], ["Al", 0.4294, 0.1015, 0.9323], ["N", 0.4445, 0.1822, 0.7882], ["O", 0.3611, 0.9689, 0.9044], ["O", 0.9302, 0.58, 0.9262], ["Al", 0.5612, 0.1898, 0.8165], ["O", 0.2299, 0.3258, 0.9633], ["Ta", 0.5985, 0.4538, 0.6743], ["Al", 0.7964, 0.1155, 0.8226], ["N", 0.6847, 0.0426, 0.8988], ["O", 0.9231, 0.2157, 0.7393], ["N", 0.6898, 0.9373, 0.7588], ["O", 0.6834, 0.3801, 0.8088], ["N", 0.8232, 0.8223, 0.7241], ["O", 0.1255, 0.6879, 0.6874], ["Al", 0.3106, 0.816, 0.7414], ["O", 0.7993, 0.1598, 0.9599]]}, "definitions": "The barrier for holes is the channel's valence edge less the insulator's, and that for electrons is the insulator's conduction edge less the channel's. By our own rule, the glass's valence edge passes over one filled level for every 20 anions, which in oxides usually puts it 0.2 to 0.7 eV under the highest, and with nitrogen can put it further. Its conduction edge passes over up to as many empty levels that are spread over fewer than ten atoms.", "run_times": ["r²SCAN and HSE06 on the channel's crystal (4 atoms): 11 s on 16 vCPUs (Intel Xeon).", "melt, quench and vibrations of the glass with PET-MAD, 6 runs (116 atoms): 1,038 to 3,293 s each on 4 vCPUs (AMD EPYC, Intel Xeon).", "r²SCAN relaxation of the glass in the DFT code, 6 runs (116 atoms): 190 to 523 s each on 16 vCPUs (Intel Xeon).", "levels of the glass in the DFT code, once with HSE06 and twice with dielectric-dependent PBE0, 6 runs (116 atoms): 250 to 415 s each on 16 vCPUs (Intel Xeon).", "melt and quench of the insulator on the channel with PET-MAD, 10 runs (300 atoms): 1,375 to 2,218 s each on 16 vCPUs (AMD EPYC).", "r²SCAN relaxation of the stack in the DFT code, 10 runs (390 atoms): 388 to 850 s each on 16 vCPUs (Intel Xeon)."]}